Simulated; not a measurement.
{"formula": "YAlO3", "space_group": "Pmc2_1", "property": "Raman spectrum", "method": {"name": "harmonic modes at Γ, from force constants, Born charges and Raman tensors by perturbation theory in r²SCAN, with Placzek's formula for a powder's areas at 532 nm and 300 K, off resonance", "program": "The DFT code, with our own scripts for the modes, their symmetries and their areas", "known_error": "In our tests on 40 insulators, half of 110 measured Raman lines were met within 1.4%, and nine in ten within 7%; the line of largest area was the one that is measured strongest in 8 of 10 crystals (whose spectra we took from memory), and no efficiency was set against a measured one."}, "notes": ["Strongest means of largest area. Widths aren't calculated, and a narrow line may stand taller.", "Only a few kinds of bond are examined in naming a mode's motion, so it may also stretch others.", "Stability away from Γ wasn't calculated.", "The remaining notes are on the crystal's structure and ground state.", "The gap in r²SCAN is typically 20 to 30% too narrow, by our tests."], "caution": "Some of these results are doubtful; see the notes after them.", "structure": {"cell": {"a": 3.47, "b": 5.696, "c": 5.535}, "sites": [["Y", "2a", 0, 0.1615, 0], ["Al", "2b", 0.5, 0.3126, 0.4565], ["O", "2a", 0, 0.2378, 0.4056], ["O", "2b", 0.5, 0.0852, 0.7089], ["O", "2b", 0.5, 0.4131, 0.1129]], "relaxed_in": "r²SCAN", "starting_structure": "a calculated one from the Alexandria database"}, "values": {"lines_allowed_by_symmetry": 27, "strongest_line_cm-1": 143, "strongest_line_percent_of_area": 20, "strongest_line_efficiency_1e-9_per_cm_per_sr": 16, "total_efficiency_1e-9_per_cm_per_sr": 81, "lines": [{"frequency_cm-1": 122, "symmetry": "A2", "area_percent_of_strongest": "<1", "kinetic_energy_and_motion": "Y 94%"}, {"frequency_cm-1": 143, "symmetry": "A1", "area_percent_of_strongest": 100, "kinetic_energy_and_motion": "Y 75%"}, {"frequency_cm-1": 205, "symmetry": "B2", "area_percent_of_strongest": 1, "kinetic_energy_and_motion": "Y 74%, Al 15%"}, {"frequency_cm-1": 228, "symmetry": "B1", "area_percent_of_strongest": 16, "kinetic_energy_and_motion": "Y 45%, O 33%, Al 22%"}, {"frequency_cm-1": 250, "symmetry": "A1", "area_percent_of_strongest": 29, "kinetic_energy_and_motion": "O 48%, Y 34%, Al 18%"}, {"frequency_cm-1": 282, "symmetry": "B2", "area_percent_of_strongest": 9, "kinetic_energy_and_motion": "O 38%, Y 37%, Al 25%"}, {"frequency_cm-1": 296, "symmetry": "A1", "area_percent_of_strongest": 38, "kinetic_energy_and_motion": "O 75%, Y 21%"}, {"frequency_cm-1": 301, "symmetry": "A2", "area_percent_of_strongest": 19, "kinetic_energy_and_motion": "Al 49%, O 47%"}, {"frequency_cm-1": 308, "symmetry": "B2", "area_percent_of_strongest": 36, "kinetic_energy_and_motion": "O 87%"}, {"frequency_cm-1": 313, "symmetry": "A1", "area_percent_of_strongest": 58, "kinetic_energy_and_motion": "O 78%, Al 15%"}, {"frequency_cm-1": 352, "symmetry": "B2", "area_percent_of_strongest": 6, "kinetic_energy_and_motion": "O 43%, Al 35%, Y 22%"}, {"frequency_cm-1": 367, "symmetry": "A1", "area_percent_of_strongest": 77, "kinetic_energy_and_motion": "O 58%, Al 36%; stretches Al–O"}, {"frequency_cm-1": 388, "symmetry": "B1", "area_percent_of_strongest": 10, "kinetic_energy_and_motion": "O 95%"}, {"frequency_cm-1": 391, "symmetry": "A1", "area_percent_of_strongest": 10, "kinetic_energy_and_motion": "O 63%, Al 37%; stretches Al–O"}, {"frequency_cm-1": 397, "symmetry": "A2", "area_percent_of_strongest": "<1", "kinetic_energy_and_motion": "O 87%"}, {"frequency_cm-1": 400, "symmetry": "A2", "area_percent_of_strongest": 59, "kinetic_energy_and_motion": "O 84%"}, {"frequency_cm-1": 419, "symmetry": "B2", "area_percent_of_strongest": 3, "kinetic_energy_and_motion": "O 58%, Al 41%; stretches Al–O"}, {"frequency_cm-1": 458, "symmetry": "B1", "area_percent_of_strongest": 2, "kinetic_energy_and_motion": "O 66%, Al 34%"}, {"frequency_cm-1": 504, "symmetry": "A1", "area_percent_of_strongest": 6, "kinetic_energy_and_motion": "O 95%"}, {"frequency_cm-1": 513, "symmetry": "B2", "area_percent_of_strongest": 6, "kinetic_energy_and_motion": "O 78%, Al 22%"}, {"frequency_cm-1": 532, "symmetry": "B2", "area_percent_of_strongest": "<1", "kinetic_energy_and_motion": "O 81%, Al 16%"}, {"frequency_cm-1": 605, "symmetry": "B2", "area_percent_of_strongest": 3, "kinetic_energy_and_motion": "O 100%"}, {"frequency_cm-1": 606, "symmetry": "A1", "area_percent_of_strongest": 10, "kinetic_energy_and_motion": "O 56%, Al 42%; stretches Al–O"}, {"frequency_cm-1": 686, "symmetry": "A1", "area_percent_of_strongest": 11, "kinetic_energy_and_motion": "O 87%; stretches Al–O"}, {"frequency_cm-1": 751, "symmetry": "B2", "area_percent_of_strongest": 2, "kinetic_energy_and_motion": "O 76%, Al 23%; stretches Al–O"}, {"frequency_cm-1": 800, "symmetry": "A2", "area_percent_of_strongest": "<1", "kinetic_energy_and_motion": "O 76%, Al 24%; stretches Al–O"}, {"frequency_cm-1": 804, "symmetry": "B1", "area_percent_of_strongest": "<1", "kinetic_energy_and_motion": "O 77%, Al 23%; stretches Al–O"}], "optical_modes_by_where_symmetry_allows_them": {"Raman": "5A2", "Raman and infrared": "9A1 + 4B1 + 9B2"}, "mean_electronic_permittivity": 3.7}, "measured": ["Measured on YAlO3 (orthorhombic distorted perovskite (Pbnm), Pnma): electronic permittivity 3.677 (single crystal, along a, 300 K, spectroscopic ellipsometry).", "Measured on YAlO3 (orthorhombic distorted perovskite (Pbnm), Pnma): electronic permittivity 3.7 (single crystal, along c, 300 K, spectroscopic ellipsometry)."], "ground_state": {"method": "r²SCAN", "program": "dft", "energy_above_hull_meV_per_atom": 79, "magnetic_order": "none"}, "notes_on_the_results": {"notes": ["The line at 367 cm⁻¹ is 77% as strong as the strongest, so the calculation's error could make them change places.", "In the vibration at 143 cm⁻¹, with the largest move of an atom taken as 0.1 Å, the first-order changes of length include −0.02 to +0.03 Å for Al–O (1.79 to 1.99 Å long, and changing most at 1.99) and −0.02 to +0.07 Å for Y–O (2.29 to 2.51 Å long, and changing most at 2.51).", "For the three strongest lines, the sites with at least 15% of the kinetic energy are: Y (75%) in the A1 line at 143 cm⁻¹; Al (36%), O3 (35%) and O1 (17%) in the A1 line at 367 cm⁻¹; O3 (80%) in the A2 line at 400 cm⁻¹. An element's sites are numbered in the structure's order.", "Polar modes are given at their transverse frequencies, with only the Raman area that is scattered within about 15 cm⁻¹ of those. Their longitudinal and oblique waves scatter at other frequencies, up to 890 cm⁻¹, and are left out of the lines, the total and the shares.", "The remaining notes are on the crystal's structure and ground state.", "The crystal lies 79 meV per atom above another structure of this formula, one from the Materials Project in space group Pnma."]}, "run_times": {"this_property": ["r²SCAN DFPT Γ-point phonons, permittivity and Born charges with their ground state (10 atoms, 90 k-points, further k-points of its own for the field's response): 17 s on 16 vCPUs (Intel Xeon).", "r²SCAN DFPT Raman tensors and χ⁽²⁾ with their ground state (10 atoms, 45 k-points, 96-point k-mesh for the density and further k-points of its own for the field's response): 26 s on 16 vCPUs (Intel Xeon).", "Together these used 11 vCPU-minutes."]}}